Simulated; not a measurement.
{"formula": "C17H17N3", "space_group": "P-1", "property": "refractive index and optical absorption", "method": {"name": "r²SCAN+rVV10 by independent particles, moved to HSE06's gap, without excitons, local fields, phonons or spin–orbit coupling", "program": "dft", "known_error": "In our tests on three crystals of molecules or rare-gas atoms the refractive index was 6 to 9% too high, partly because their relaxed cells are denser than the measured ones."}, "notes": ["Local fields, which are strong in a molecule or a molecular ion, would lower the index most along its bonds, and can halve the birefringence.", "The onsets rest on HSE06's gap, which is too narrow in such crystals, and leave out excitons, which lower a real edge and so take back much of that error, or reverse it. In our two tests, that gap lay 0.3 and 0.4 eV above the measured edge of absorption.", "Coordinates of k are in the reciprocal axes of the conventional cell.", "The remaining notes are on the crystal's structure and ground state.", "In a crystal of molecules, the gap in r²SCAN+rVV10 was typically 35 to 45% narrower than by G₀W₀ in our tests."], "values": {"refractive_index_at_long_wavelengths": 1.79, "electronic_permittivity": 3.19, "refractive_index_at_589_nm": 1.83, "refractive_index_at_589_nm_by_polarisation": {"at 38° from c": 1.7, "at 27° from a": 1.81, "at 53° from b": 1.98}, "birefringence_at_long_wavelengths": 0.247, "birefringence_at_589_nm": 0.279, "abbe_number": 22, "onset_of_direct_absorption_at_1_per_μm_eV": 4.51, "onset_above_band_gap_eV": 0.08, "onset_of_direct_absorption_at_10_per_μm_eV": 4.62, "direct_absorption_at_589_nm_per_μm": 0, "efficiency_of_an_ideal_solar_cell_0.5_μm_thick_by_direct_absorption_percent": 0.0}, "structure": {"cell": {"a": 5.549, "b": 8.753, "c": 14.334, "alpha": 103.15, "beta": 98.75, "gamma": 94.24}, "sites": [["C", "2i", 0.0106, 0.487, 0.3076], ["C", "2i", 0.0554, 0.6058, 0.3995], ["C", "2i", 0.0775, 0.1818, 0.4871], ["C", "2i", 0.1221, 0.2948, 0.5749], ["C", "2i", 0.1439, 0.8332, 0.5764], ["C", "2i", 0.1751, 0.3732, 0.9377], ["C", "2i", 0.2102, 0.5869, 0.7482], ["C", "2i", 0.2411, 0.087, 0.9149], ["C", "2i", 0.278, 0.6223, 0.4631], ["C", "2i", 0.2577, 0.8761, 0.2814], ["C", "2i", 0.2931, 0.2322, 0.8929], ["C", "2i", 0.3214, 0.7347, 0.5512], ["C", "2i", 0.3089, 0.8015, 0.9028], ["C", "2i", 0.3569, 0.9572, 0.877], ["C", "2i", 0.4587, 0.2429, 0.83], ["C", "2i", 0.4274, 0.8872, 0.2108], ["C", "2i", 0.4774, 0.029, 0.1853], ["H", "2i", -0.0034, 0.3782, 0.8944], ["H", "2i", 0.1158, 0.0774, 0.965], ["H", "2i", 0.2889, 0.4831, 0.943], ["H", "2i", 0.1384, 0.9701, 0.2861], ["H", "2i", 0.1792, 0.9217, 0.6449], ["H", "2i", 0.2147, 0.1036, 0.4689], ["H", "2i", 0.1432, 0.763, 0.2613], ["H", "2i", 0.2248, 0.8148, 0.9678], ["H", "2i", 0.144, 0.3694, 1.0106], ["H", "2i", 0.2936, 0.3044, 0.6248], ["H", "2i", 0.3992, 0.5787, 0.7389], ["H", "2i", 0.3616, 0.8861, 0.3544], ["H", "2i", 0.4152, 0.5456, 0.4427], ["H", "2i", 0.3827, 0.1294, 0.213], ["H", "2i", 0.4939, 0.7447, 0.6006], ["H", "2i", 0.4801, 0.7498, 0.9155], ["H", "2i", 0.503, 0.3555, 0.8129], ["N", "2i", 0.0975, 0.3227, 0.1815], ["N", "2i", 0.1466, 0.6865, 0.8245], ["N", "2i", 0.1938, 0.4281, 0.2617]], "relaxed_in": "r²SCAN+rVV10", "starting_structure": "a measured one from the Crystallography Open Database"}, "ground_state": {"method": "r²SCAN+rVV10", "program": "dft", "energy_above_hull_meV_per_atom": 179, "magnetic_order": "none"}, "notes_on_the_results": {"notes": ["Every transition is moved up by 0.74 eV, which makes the least direct gap 4.46 eV, as in HSE06. The band gap in HSE06 is 4.44 eV, and without phonons nothing is absorbed between the two.", "The transition across r²SCAN+rVV10's least direct gap, at the zone-boundary point k = (0.5, 0, −0.5), is weak: its Kane energy 2|p|²/m is 0.15 eV, as a mean over polarisations. The first transition at that point whose mean Kane energy is 1 eV or more lies 0.37 eV higher.", "Some polarisation reaches 1 per μm at 4.47 eV, and at 4.73 eV all of them do, a spread of 0.27 eV. The first polarisation lies at 50° from a and the last at 50° from a, 78° apart.", "Up to 11 eV, the mean ε₂, smoothed by 0.1 eV, has a peak of 5.2 at 5.9 eV.", "The remaining notes are on the crystal's structure and ground state.", "Its volume ends 8% smaller than in the measured structure from which it began. The calculation leaves out thermal and zero-point expansion."]}, "run_times": {"this_property": ["HSE06 single point with band energies (74 atoms, 12 k-points, bands at 4 k-points): 36 s on 32 vCPUs (Intel Xeon).", "r²SCAN+rVV10 single point with independent-particle optics (74 atoms, 30 k-points, 268 bands, k·p interpolation between the k-points): 56 s on 16 vCPUs (AMD EPYC).", "r²SCAN+rVV10 single point with independent-particle optics (74 atoms, 30 k-points, 1 k-point for the optics, 108 empty bands): 31 s on 16 vCPUs (AMD EPYC).", "Together these used 42 vCPU-minutes."]}}